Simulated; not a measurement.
{"formula": "SrGdCuTe2Se", "space_group": "Cmcm", "property": "altermagnetism and spin splitting", "method": {"name": "r²SCAN+rVV10", "program": "dft", "known_error": "Its classing of a given order agreed with a second analysis for all 137 antiferromagnets in our tests, and r²SCAN overstated the largest splitting by 40% in the one metal that we set against photoemission (Yang et al., arXiv:2405.12575)."}, "notes": ["These values belong to the calculated collinear order, which may well not be the real one, and another order would have others.", "The remaining notes are on the crystal's structure and ground state.", "Without spin–orbit coupling, a narrow gap in r²SCAN+rVV10 of a compound of Sb, Te, Hg or Tl can be too wide as well as too narrow.", "With spin–orbit coupling a gap in r²SCAN+rVV10 is usually too narrow, so it needn't be nearer the real one than the gap without.", "r²SCAN+rVV10 can choose the wrong magnetic order, or give one to a crystal that really has none."], "caution": "Some of these results are doubtful; see the notes after them.", "structure": {"cell": {"a": 4.273, "b": 14.283, "c": 10.814}, "sites": [["Sr", "4c", 0, 0.2688, 0.25], ["Gd", "4a", 0, 0, 0], ["Cu", "4c", 0, 0.5259, 0.25], ["Te", "8f", 0, 0.3541, 0.5666], ["Se", "4c", 0, 0.93, 0.25]], "relaxed_in": "r²SCAN+rVV10", "starting_structure": "a calculated one from the Open Quantum Materials Database"}, "values": {"is_altermagnet": true, "largest_spin_moment_within_a_sphere_μB": 6.99, "wave_type": "d", "mean_splitting_in_the_top_1_eV_of_filled_states_eV": 0.011, "mean_splitting_in_the_bottom_1_eV_of_empty_states_eV": 0.004, "largest_splitting_in_those_filled_states_eV": 0.066, "is_clearly_below_other_sorts_of_order": false, "best_other_order_less_best_altermagnet_meV_per_magnetic_atom": 0.0}, "ground_state": {"method": "r²SCAN+rVV10", "program": "dft", "energy_above_hull_meV_per_atom": 6, "magnetic_order": "antiferromagnetic", "kind_of_order_is_decided_in_this_method": false}, "notes_on_the_results": {"notes": ["In the calculated order, spins are parallel out to 4.27 Å, and opposed in all of the Gd–Gd pairs at 5.41 Å and in all at 6.89 Å. The real crystal's pattern can be another.", "It is an altermagnet, of d-wave type. No translation or inversion takes one spin's atoms to the other's, but a twofold rotation does. So the two spins' bands are split, with a sign that changes across two surfaces through Γ. Of the orders that were searched, the best that isn't an altermagnet lies within 1 meV per Gd of it, which is too close to rank. That compares the best order of each sort on the structure and k-points of the search's rougher runs, and so leaves out what each gains by relaxing. An order that alternates from cell to cell is no altermagnet. For each of the 5 distinct ways to double the cell, the one that is most like this order was also run, with no atom moved from this order's own relaxed structure. The lowest of those, which alternates across the (010) planes, lies within 1 meV per Gd of it, which is too close to rank. The energy that is given for the best other order counts the lowest of the doubled cells too.", "The splittings leave out spin–orbit coupling, and are between each band and the same band of the other spin at its k-point. A mean splitting is over a mesh of 251 k-points that is skewed to keep off the planes where symmetry allows no splitting. The largest splitting found in the top 1 eV of the filled states is 0.066 eV, between −0.29 and −0.22 eV from the valence top, at a point near k = (0.05, 0.23, 0.26). Bands are paired in order of energy, which understates a splitting where they cross. Here k is in the reciprocal axes of the conventional cell.", "The remaining notes are on the crystal's structure and ground state.", "The magnetic order is undecided, since the lowest states are too close to rank with confidence.", "The gap depends on the order: in r²SCAN+rVV10 and on the same k-points, another state, with a net moment of 7.0 μB per formula unit, has a gap that is 0.18 eV narrower."]}, "run_times": {"this_property": ["r²SCAN+rVV10 single point with band energies (12 atoms, 108 k-points, bands at 125 k-points, spin-polarised): 26 s on 16 vCPUs (AMD EPYC).", "r²SCAN+rVV10 single point, 6 runs (spin-polarised): from 27 s (12 atoms, 80 k-points) to 85 s (24 atoms, 40 k-points) on 16 vCPUs (Intel Xeon), summing to 5.3 min.", "Together these used 91 vCPU-minutes."]}}